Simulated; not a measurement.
{"formula": "Li6CuB4O10", "space_group": "P-1", "property": "orbital make-up of the electronic states", "method": {"name": "r²SCAN+U (U = 3 eV on Cu), with Löwdin's projections of the states", "program": "our DFT code", "known_error": "In our tests on eleven compounds of Cr to Ni, VASP's U, which acts on other orbitals than our DFT code's, gave the d states 1 to 9 points more of the valence edge, in one made the lowest empty state another band's, and moved the d states' centre up by up to 0.4 eV and the anion's p down by up to 0.6 in the five where those were compared, while another choice of orbitals often changes a share by 10 to 60% of itself."}, "notes": ["Our DFT code projects the states on free atoms' orbitals, made orthogonal by Löwdin's method, and our own script averages over energy, so counts and shares are approximate.", "A shell's centre is the mean energy of the middle 80% of its filled states, over all its element's atoms, and its marks are the means around their 10% and 90% points. Its count includes its share of the bonds, so a formally empty shell has one too.", "What a shell has below the lowest energy that is counted, as in the 2s bands of N, O and F, is left out, so its count can be short.", "Energies are from the valence-band top, and states are counted down to −12 eV. A shell may have gaps between its marks, so its centre is a mean and needn't be a level. Weight in a distant band can pull a mark far out, and the centre too.", "The U lowers the filled states of the shell that it acts on and raises the empty ones, so these figures depend on its size.", "The shares of the highest filled and the lowest empty state are means over any states that are degenerate with them. Those within 0.3 eV can differ, since a flatter band nearby can outweigh that state.", "The rest of the states lies in shells that aren't named, such as most elements' outer s, or in no orbital, as between the atoms. Most metals' empty p shells aren't projected on, so their neighbours' counts and shares take in part of that weight.", "The remaining notes are on the crystal's structure and ground state.", "In our tests on ten oxides and oxychlorides of divalent Cu, the gap in r²SCAN with a U missed measured ones by 0.4 eV on average, and was from 1.0 too narrow to 0.4 too wide.", "r²SCAN+U can choose the wrong magnetic order, or give one to a crystal that really has none."], "caution": "The crystal's structure or ground state is in some doubt; see the notes after the results.", "values": {"filled_shells": {"Cu 3d": {"electrons_per_atom": 9.2, "centre_eV": -3.18, "lower_mark_eV": -5.4, "upper_mark_eV": -1.4}, "B 2p": {"electrons_per_atom": 1.1, "centre_eV": -4.98, "lower_mark_eV": -7.7, "upper_mark_eV": -2.9}, "O 2p": {"electrons_per_atom": 5.1, "centre_eV": -3.24, "lower_mark_eV": -6.6, "upper_mark_eV": -1.2}}, "shares_within_0.3_eV_of_the_valence_band_top_percent": {"O 2p": 77, "Cu 3d": 19, "B 2p": 1, "the rest": 4}, "shares_within_0.3_eV_of_the_conduction_band_bottom_percent": {"Cu 3d": 66, "O 2p": 27, "B 2p": 2, "the rest": 5}, "shares_of_the_highest_filled_state_percent": {"O 2p": 79, "Cu 3d": 17, "B 2p": 1, "the rest": 3}, "shares_of_the_lowest_empty_state_percent": {"Cu 3d": 66, "O 2p": 26, "B 2p": 2, "the rest": 6}, "other_spins_edge_below_the_valence_band_top_eV": 0.52, "other_spins_edge_above_the_conduction_band_bottom_eV": 2.35, "top_and_bottom_have_opposite_spins": true}, "structure": {"cell": {"a": 3.283, "b": 6.672, "c": 9.247, "alpha": 78.71, "beta": 90.09, "gamma": 86.66}, "sites": [["Li", "2i", 0.0281, 0.4792, 0.3554], ["Li", "2i", 0.4334, 0.7905, 0.5311], ["Li", "2i", 0.4811, 0.6531, 0.1252], ["Cu", "1a", 0, 0, 0], ["B", "2i", 0.1254, 0.1491, 0.6849], ["B", "2i", 0.3827, 0.7791, 0.7888], ["O", "2i", 0.0282, 0.2024, 0.8156], ["O", "2i", 0.0548, 0.2808, 0.5544], ["O", "2i", 0.3259, 0.9599, 0.6758], ["O", "2i", 0.3412, 0.7895, 0.9314], ["O", "2i", 0.4725, 0.6078, 0.733]], "relaxed_in": "r²SCAN+U (U = 3 eV on Cu)", "starting_structure": "a calculated one from the Materials Project"}, "ground_state": {"method": "r²SCAN+U", "program": "our DFT code", "energy_above_hull_meV_per_atom": 6, "magnetic_order": "ferromagnetic", "kind_of_order_is_decided_in_this_method": false}, "notes_on_the_results": {"notes": ["The remaining notes are on the crystal's structure and ground state.", "The magnetic order is undecided, since the lowest states are too close to rank with confidence.", "The gap depends on the order: in r²SCAN+U and on the same k-points, another state, with opposed spins and no net moment, has a gap that is 0.06 eV wider.", "The electrons with a U may settle in several states, and this is the lowest that a search found in this cell."]}, "run_times": {"this_property": ["Our DFT code, r²SCAN+U single point with density of states (21 atoms, 96 k-points, 918-point k-mesh for the density of states, spin-polarised): 72 s on 16 vCPUs (AMD EPYC)."]}}